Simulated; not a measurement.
{"formula": "Y2Pt9Bi", "space_group": "P4/mmm", "property": "electric field gradients and quadrupole couplings", "method": {"name": "r²SCAN", "program": "dft", "known_error": "These runs use's own PAW data, which differ from the ground state's."}, "notes": ["Spin–orbit coupling is left out, which can move the gradients at and beside Pt and Bi. In our tests it moved some heavy elements' by next to nothing, and Bi's in Bi₂Se₃ by over half.", "At Y, Pt1, Pt2, Pt3 and Pt4, a coarser mesh of k-points may change the gradient by up to a quarter, or by 0.04 × 10²¹ V/m² where it is small."], "structure": {"cell": {"a": 4.096, "c": 12.385}, "sites": [["Y", "2g", 0, 0, 0.3368], ["Pt", "1c", 0.5, 0.5, 0], ["Pt", "2e", 0, 0.5, 0.5], ["Pt", "2h", 0.5, 0.5, 0.3322], ["Pt", "4i", 0, 0.5, 0.1688], ["Bi", "1a", 0, 0, 0]], "relaxed_in": "r²SCAN", "starting_structure": "a calculated one from the Alexandria database"}, "values": {"sites": {"Y": {"Vzz_1e21_V_per_m2": 0.36, "asymmetry": 0.0}, "Pt1": {"Vzz_1e21_V_per_m2": -21.5, "asymmetry": 0.0}, "Pt2": {"Vzz_1e21_V_per_m2": -11.0, "asymmetry": 0.04}, "Pt3": {"Vzz_1e21_V_per_m2": -10.3, "asymmetry": 0.0}, "Pt4": {"Vzz_1e21_V_per_m2": -14.2, "asymmetry": 0.02}, "Bi": {"Vzz_1e21_V_per_m2": 5.35, "asymmetry": 0.0, "Vzz_axis": "along c", "isotope": "209Bi", "quadrupole_coupling_size_MHz": 54.6, "highest_NQR_line_MHz": 9.11}}}, "ground_state": {"method": "r²SCAN", "program": "dft", "energy_above_hull_meV_per_atom": 54, "magnetic_order": "none"}, "notes_on_the_results": {"notes": ["The gradients are for atoms at rest. Vzz is the tensor's principal value of largest size. A coupling is the size of eQVzz/h, for the isotope's tabulated quadrupole moment Q (Stone, IAEA, INDC(NDS)-0833, 2021, and for Bi arXiv:2503.19488). A site's number counts its element's sites in the structure's order.", "By Löwdin's projections in the DFT code, Bi's p orbital along the axis of Vzz holds 0.97 electrons, and the two across it 0.99 each on average. These counts move charge from anions to cations, so they compare only between sites with like neighbours, and to about 0.03 electron. In our tests an imbalance of under 0.2 electron followed the gradient poorly.", "The gradient at Pt1, Pt2, Pt3 and Pt4 is what is left of large parts that cancel.", "We haven't compared a gradient at Pt1, Pt2, Pt3 and Pt4 with measurement, so the known error doesn't cover it."]}, "run_times": {"this_property": ["r²SCAN single point with electric field gradients (12 atoms, 968 k-points): 1.7 min on 4 vCPUs (Intel Xeon).", "r²SCAN single point with electric field gradients on a coarser k-mesh as a check (12 atoms, 432 k-points): 50 s on 4 vCPUs (Intel Xeon).", "r²SCAN single point (12 atoms, 432 k-points): 37 s on 4 vCPUs (AMD EPYC).", "Together these used 12 vCPU-minutes."]}}